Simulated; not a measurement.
{"formula": "Mn3Co20B6", "space_group": "Fm-3m", "property": "vacancy", "of": {"defect": "Mn vacancy", "site": ["Mn", "4a", 0, 0, 0], "charge": 0}, "method": {"name": "r²SCAN supercell, relaxed in a fixed cell", "program": "dft", "known_error": "In 25 pure metals the vacancy's energy was 0.3 eV from the measured one on average and up to 1.1 eV off; no alloy or metallic compound was checked, and of magnetic compounds only two oxides, whose O vacancies were 0.3 and 0.9 eV too high."}, "notes": ["It is in a ferromagnetic supercell of 116 atoms that repeats every 10.4 Å.", "In the compound the chemical potential of Mn is at most its element's, and wherever it is lower, the vacancy costs less by as much.", "An element's sites are numbered in the order in which the structure lists them.", "The remaining notes are on the crystal's structure and ground state.", "r²SCAN puts the magnetic metals Cr, Fe and Co too low in energy beside many of their compounds, so one that has been made can seem unstable, most of all where that element is among its competing phases.", "r²SCAN can give a metal moments that are too large, or that the real one lacks, and can choose the wrong order."], "structure": {"cell": {"a": 10.435}, "sites": [["Mn", "4a", 0, 0, 0], ["Mn", "8c", 0.25, 0.25, 0.25], ["Co", "32f", 0.3833, 0.3833, 0.3833], ["Co", "48h", 0, 0.173, 0.173], ["B", "24e", 0.2702, 0, 0]], "relaxed_in": "r²SCAN", "starting_structure": "a calculated one from the Materials Project"}, "values": {"formation_energy_with_its_atom_put_in_its_element_eV": 1.47, "the_same_with_no_atom_moved_eV": 1.97, "element_as": "antiferromagnetic δ-Mn (space group Im-3m, lower in r²SCAN than its usual form)", "change_of_net_moment_muB": -1.4}, "ground_state": {"method": "r²SCAN", "program": "dft", "energy_above_hull_meV_per_atom": 44, "magnetic_order": "ferromagnetic"}, "notes_on_the_results": {"notes": ["Of the sites that DFT relaxed, the cheapest is Mn1.", "Relaxing moves the nearest atoms: 12 Co by 0.08 Å inwards; 6 B by 0.10 Å outwards.", "A learned potential (PET-OMat) gave DFT its first guess, and found no other low minimum by pushing the atoms around this vacancy. A further site was relaxed only with that potential, which puts Mn2 higher, though it can misrank them."]}, "run_times": {"this_property": ["Choice of a supercell: 1 s on 16 vCPUs (AMD EPYC).", "The learned potential PET-OMat, relaxations of a supercell with a vacancy (115 atoms, 2 defect positions): 60 s on 16 vCPUs (AMD EPYC).", "r²SCAN relaxation in a fixed cell, 2 runs (3×3×3 k-mesh, spin-polarised, 5 steps): 2.3 min (115 atoms) and 2.4 min (116 atoms) on 16 vCPUs (AMD EPYC).", "r²SCAN single point, 3 runs (spin-polarised): from 34 s (29 atoms, 8×8×8 k-mesh) to 5.2 min (115 atoms, 128 k-points) on 16 vCPUs (AMD EPYC), summing to 7.4 min.", "r²SCAN single point (29 atoms, 108 k-points, spin-polarised): 35 s on 4 vCPUs (AMD EPYC).", "Together these used 3.5 vCPU-hours.", "Its runs, timed or not, include those on the perfect crystal, but not any shared ones behind its element's energy."]}}